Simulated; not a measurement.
{"formula": "Te2Se", "space_group": "P6_3mc", "property": "point defect", "of": {"defect": "Te vacancy", "site": ["Te", "2a", 0, 0, 0]}, "method": {"name": "DD-RSH-CAM supercell at one k-point, with the atoms held where r²SCAN+rVV10 left them after a search in PBEsol, and corrected for its size", "program": "VASP 6.6.1, with our DFT code for the band gap and the permittivities, and pydefect 0.10.1 for the correction", "known_error": "Seven anion vacancies' levels were 0.2 eV from measured ones on average."}, "notes": ["Charges from +2 to −2 were calculated, in a supercell of 48 atoms whose images lie 10.8 Å apart. There, at one mean-value k-point, away from Γ, VASP relaxed 16 defect structures with PBEsol, and then, with r²SCAN+rVV10, the best at each charge that the defect held. A relaxation stops, often at its first step in the second functional, once it is predicted to gain under 4 meV more in the first or 8 meV in the second, and that gain is counted. One that runs out of steps may have up to 50 meV left. The size correction (after Kumagai and Oba) uses a static permittivity of 18 to 194 by axis. Of two sites it is on the one that is lowest at a charge of 0, by 0.00 eV in PBEsol. Its other charges were started only there, and on another site its levels may differ.", "VASP then ran DD-RSH-CAM on four of the defect's structures and on the perfect cell, with the atoms held. Those are the states that were stable in r²SCAN or might become so, and the hybrid hasn't tested any other charge. The valence-band top is the perfect cell's highest level, moved by r²SCAN's step from its k-point to the true top, and the gap of 0.7 eV is DD-RSH-CAM's by our DFT code. These values leave out spin–orbit coupling, which narrows the ground state's gap by 0.31 eV. DD-RSH-CAM's share of exact exchange falls from 100% at short range to 4% at long range, which is the inverse of the crystal's electronic permittivity, and is half way between at 0.4 Å.", "The remaining notes are on the crystal's structure and ground state.", "Without spin–orbit coupling, a narrow gap in r²SCAN+rVV10 of a compound of Sb, Te, Hg or Tl can be too wide as well as too narrow.", "With spin–orbit coupling a gap in r²SCAN+rVV10 is usually too narrow, so it needn't be nearer the real one than the gap without."], "caution": "Some of these results are doubtful; see the notes after them.", "structure": {"cell": {"a": 4.07, "c": 12.738}, "sites": [["Te", "2a", 0, 0, 0], ["Te", "2b", "1/3", "2/3", 0.1472], ["Se", "2b", "1/3", "2/3", 0.7738]], "relaxed_in": "r²SCAN+rVV10", "starting_structure": "a calculated one from the Open Quantum Materials Database"}, "values": {"host_band_gap_eV": 0.7}, "ground_state": {"method": "r²SCAN+rVV10", "program": "our DFT code", "energy_above_hull_meV_per_atom": 56, "magnetic_order": "none"}, "notes_on_the_results": {"notes": ["From another starting structure this defect rearranged the whole cell, so a lower form exists, its energies are upper limits, and its levels may be wrong.", "As the Fermi level rises through the gap, the defect's charge seems to go from +2 to 0, then −2. (+2/0) isn't settled, and came out 0.43 eV above the valence-band top and 0.27 eV below the conduction-band bottom. It takes more than one electron at once (negative U), and there the charge +1 lies 0.23 eV higher. (0/−2) isn't settled: at a charge of −1, its hole might trap itself in so polar a crystal, and no distortion that would trap it was calculated. Whatever that state's energy, the charges 0 and −2 cross 0.65 eV above the valence-band top and 0.05 eV below the conduction-band bottom. The charge of 0 may not be stable at all, since the state at a charge of −1 may lie lower.", "Counting from the valence-band top, the study from r²SCAN+rVV10's energies, in HSE06's gap of 0.8 eV, has (+2/0) at 0.38 eV; (0/−2) unsettled at 0.59 eV. That puts (+2/0) 0.43 eV below HSE06's conduction-band bottom. Not all of that study's levels are settled.", "At a charge of 0, its 3 nearest Te (at first 3.01 Å away) move by up to 0.1 Å outwards and 0.4 Å inwards. At a charge of −2, its 3 nearest Te (at first 3.01 Å away) move by up to 0.2 Å outwards and 0.4 Å inwards. At a charge of +2, its 3 nearest Te (at first 3.01 Å away) move about 0.05 Å outwards.", "The study in r²SCAN has these doubts, which the hybrid hasn't tested. A separate search, for the crystal's doping limits, found this defect lower, with a formation energy at the valence-band top of −0.76 eV at a charge of +4, though perhaps on another site. So a stable charge or a level may be missing or wrong here.", "The remark that a lower form exists rests on a run at a charge of −6, beyond the charges that were calculated here. So a further charge may be stable, but that doesn't show a lower form at any of these.", "The remaining notes are on the crystal's structure and ground state.", "The crystal's relaxation began in space group Cmc2_1 with 6 atoms in the primitive cell, and ended within 0.03 Å of the higher symmetry of space group P6_3mc.", "The crystal lies 56 meV per atom above another structure of this formula, one from our own calculations in space group C2, whose strongest bonds, judged by their lengths, form chains."]}, "run_times": {"this_property": ["Our DFT code, r²SCAN DFPT permittivity and Born charges with their ground state (6 atoms, 243 k-points, 784-point k-mesh for the density and further k-points of its own for the field's response): 88 s on 16 vCPUs (AMD EPYC).", "Our DFT code, RPA@r²SCAN dielectric matrix at one q-point with its ground state (6 atoms, 4 k-points, 762 empty bands, 150 eV screening cutoff): 14 s on 16 vCPUs (AMD EPYC).", "Our DFT code, DD-RSH-CAM single point (6 atoms, 96 k-points): 50 s on 16 vCPUs (AMD EPYC).", "Our DFT code, DD-RSH-CAM's screened stand-in single point with band energies (6 atoms, 96 k-points, bands at 9 k-points): 2.8 min on 16 vCPUs (Intel Xeon).", "Our DFT code, r²SCAN single point, 2 runs (6 atoms): 11 s (48 k-points) and 18 s (243 k-points) on 4 vCPUs (AMD EPYC).", "Our DFT code, r²SCAN single point with band energies, 4 runs (6 atoms, 128 k-points): from 14 s (bands at 10 k-points) to 35 s (bands at 147 k-points) on 4 vCPUs (AMD EPYC), summing to 93 s.", "Our DFT code, HSE06 single point with band energies (6 atoms, 96 k-points, bands at 9 k-points): 2.6 min on 16 vCPUs (AMD EPYC).", "Our DFT code, r²SCAN single point with band energies (6 atoms, 96 k-points, bands at 4 k-points): 12 s on 4 vCPUs (AMD EPYC).", "Our DFT code, r²SCAN DFPT Γ-point phonons, permittivity and Born charges with their ground state (6 atoms, 243 k-points, 784-point k-mesh for the density and further k-points of its own for the field's response): 1.7 min on 16 vCPUs (AMD EPYC).", "pydefect, finite-size charge corrections, 19 runs: 2 to 3 s each on 4 vCPUs (AMD EPYC), summing to 49 s.", "Its runs, timed or not, include those on the perfect crystal, and the semilocal search for the defect's structures."]}}